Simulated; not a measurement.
{"title": "The residual resistivity of NiSi (MnP type) with vacancies on sites of Si, 6.2 for each 100 of all its sites, which is 12% of its Si sites", "composition, at.%": {"Ni": 53.3, "Si": 46.7}, "the perfect crystal": "NiSi (MnP type), Pnma (62)", "series": ["The residual resistivity of NiSi (MnP type) with vacancies on sites of Si", "The residual resistivity of NiSi (MnP type) with defects, about 6 for each 100 of all the crystal's sites", "The residual resistivity of silicides with vacancies on sites of Si, about 6 for each 100 of all the crystal's sites"], "method": "The Kubo–Greenwood formula, summed by our own script on the levels and velocities of plane-wave PAW DFT in VASP 6.6.1, in r²SCAN, PBEsol and LDA, all on structures that PBEsol relaxed at 400 eV on 2×2×2 k-points. Each method has one self-consistent run on each cell, on 8 other inequivalent k-points, at 400 eV, with a Gaussian smearing of 0.1 eV and the PBE PAW datasets Si and Ni. These cells have no spin, since PBEsol, begun with parallel moments, had kept none over 0.15 μB by the end of its relaxation, though its iterations can lose weak ones. A periodic cell conducts perfectly by itself, so each one's conductivity, as a mean over directions, was summed with an added scattering rate η of 0.1 to 0.5 eV (a Lorentzian's half width), and fitted to 1/(ρ + aη) + cη. The result is the cells' mean ρ, and the extrapolation is our own. The atoms are at rest, so it leaves out phonons, as well as grain boundaries, surfaces, spin–orbit coupling and localisation beyond the cell.", "structures found by": "Three supercells of different shapes each had 96 Ni and 96 Si sites. In each, 12 random Si atoms were taken out. Each cell was shaken and relaxed on the learned potential PET-MAD, and PBEsol then relaxed its atoms and its cell. The disorder is frozen in, and wasn't annealed. We didn't calculate whether the crystal would hold so much, or would hold it in this form, so a real film may instead have other defects, clusters or a second phase.", "our tests": "We compared about 680 of our results with about 3 defects for each 100 sites, in PBEsol, with the dilute limit by another method and program, which they needn't match exactly. In hosts with ample carriers, about 530 defects with no spin gave a median of 0.99 times that limit, with four fifths between 0.78 and 1.22 times, and all between 0.3 and 2.5. Another 70 weak scatterers, whose limit is under 5 µΩ·cm, gave 0.8 to 2.3 times, and 34 that were run with spin 0.2 to 1.9. In semimetals and other hosts with few carriers, 46 gave 0.1 to 3.3 times. That leaves out the cases that we call unresolved and ten whose guests lay in another place, and no larger amount was compared. The functionals share these errors, so their spread is no bound on them.", "lab check": "This method narrowly passed its lab check on crystals. r²SCAN (or PBEsol, for three with moments) was off by a factor of 1.32 on average, where our limit for passing is 1.35, against the measured residual resistivities of 21 crystals with 2 to 26% of vacancies or solutes. It gave 0.6 to 1.3 times the measured value, but 3.5 times for one nitride whose perfect crystal is unstable. It put in the right order all ten pairs that differ only in amount, and whose measured values differ by over 20%. None had interstitials or exchanged atoms, and none was of NiAl, TiN, Ru, Mo, Rh or Ir.", "doubts": ["Some of these results are doubtful; see the notes after them."], "results": {"r²SCAN": {"the residual resistivity, in µΩ·cm": 91.7, "the same from each cell alone, µΩ·cm": [78.3, 105, 91.7], "the same from η of 0.2 to 0.6 eV, µΩ·cm": 98.1, "the same for the perfect crystal, which should give zero, µΩ·cm": 0.9, "states at the Fermi level, per eV and atom": 0.3, "the perfect crystal's states there": 0.26}, "PBEsol": {"the residual resistivity, in µΩ·cm": 87.0, "the same from each cell alone, µΩ·cm": [73.8, 98.3, 88.8], "the same from η of 0.2 to 0.6 eV, µΩ·cm": 93.3, "the same for the perfect crystal, which should give zero, µΩ·cm": 1.0, "states at the Fermi level, per eV and atom": 0.32, "the perfect crystal's states there": 0.27}, "LDA": {"the residual resistivity, in µΩ·cm": 86.3, "the same from each cell alone, µΩ·cm": [73.5, 97.4, 88.0], "the same from η of 0.2 to 0.6 eV, µΩ·cm": 92.5, "the same for the perfect crystal, which should give zero, µΩ·cm": 0.9, "states at the Fermi level, per eV and atom": 0.32, "the perfect crystal's states there": 0.27}}, "the methods' range, as % of their mean": 6, "the resistivity over the number of defects for each 100 of all the sites, µΩ·cm": {"r²SCAN": 15, "PBEsol": 14, "LDA": 14}, "each element's rough share of the states at the Fermi level within the atoms' spheres, in r²SCAN, %": {"Ni": 86, "Si": 14}, "the relaxed cells, in PBEsol": {"density, g/cm³": 6.11, "the perfect crystal's density, g/cm³": 6.09, "swelling over the perfect crystal with as many sites, % by volume (unsure by 0.5 points or more)": -4.4, "the largest principal strain of any cell against the perfect crystal, at equal volumes, % (unsure by up to 2 points)": 9.8, "rms move of the atoms from their sites, Å": 0.23, "shortest and typical distance from an atom of the first element to the nearest of the second, Å": {"Si–Si": [2.44, 2.56], "Si–Ni": [2.17, 2.25], "Ni–Ni": [2.37, 2.61]}}, "the first cell": {"vectors, Å": [[-0.006, 5.885, -11.672], [-10.52, -5.889, -5.843], [-10.527, 5.901, 5.84]], "atoms, Å": [["Si", -14.77, 0.7, -5.46], ["Si", -14.13, 2.15, -2.53], ["Si", -11.49, 2.31, -0.5], ["Si", -12.14, 0.68, -3.34], ["Si", -14.93, 0.5, 0.28], ["Si", -11.48, 8.27, -6.19], ["Si", -12.29, 6.82, -9.05], ["Si", -14.14, 5.26, -8.34], ["Si", -11.51, 5.3, -6.16], ["Si", -12.22, 3.76, -9.16], ["Si", -14.8, 3.69, -5.46], ["Si", -14.08, 5.24, -2.59], ["Si", -12.17, 3.83, -3.3], ["Si", -14.78, 3.66, 0.38], ["Si", -3.51, -0.65, -2.6], ["Si", -12.32, 3.67, 2.57], ["Si", -14.84, 6.66, -5.47], ["Si", -3.48, 2.07, -8.42], ["Si", -11.55, 7.92, -0.4], ["Si", -9.67, -2.5, -5.53], ["Si", -8.8, -0.85, -2.54], ["Si", -6.27, 5.17, -12.05], ["Si", -6.96, -2.47, -3.19], ["Si", -9.55, 0.76, -11.27], ["Si", -8.86, 2.25, -8.33], ["Si", -6.24, 2.21, -6.17], ["Si", -6.95, 0.71, -9.13], ["Si", -9.51, 0.69, -5.4], ["Si", -8.82, 2.35, -2.6], ["Si", -6.29, 2.25, -0.42], ["Si", -7.01, 0.74, -3.41], ["Si", -9.57, 0.83, 0.38], ["Si", -8.89, 8.26, -8.31], ["Si", -6.95, 6.76, -9.1], ["Si", -9.55, 3.72, -11.24], ["Si", -8.85, 5.27, -8.31], ["Si", -6.16, 5.24, -6.23], ["Si", -6.9, 3.73, -9.09], ["Si", -9.58, 3.78, -5.46], ["Si", -8.73, 5.17, -2.66], ["Si", -6.22, 5.13, -0.44], ["Si", -9.68, 3.85, 0.33], ["Si", -8.87, 5.32, 3.22], ["Si", -16.56, 3.89, -11.4], ["Si", -6.95, 3.87, 2.57], ["Si", -9.43, 6.81, -5.37], ["Si", -8.8, 8.18, -2.61], ["Si", -16.76, 2.18, -6.18], ["Si", -6.89, 6.77, -3.45], ["Si", -9.72, 6.43, 0.22], ["Si", -19.4, 1.94, -2.6], ["Si", -16.69, 2.07, -0.41], ["Si", -9.63, 9.83, -5.54], ["Si", -19.27, 5.13, -8.29], ["Si", -16.86, 5.15, -6.24], ["Si", -4.34, 0.61, -5.42], ["Si", -3.54, 2.05, -2.57], ["Si", -4.26, 0.78, 0.31], ["Si", -14.16, 2.31, -14.25], ["Si", -11.51, 2.25, -12.04], ["Si", -12.11, 0.81, -14.92], ["Si", -4.21, 3.76, -11.3], ["Si", -3.61, 5.21, -8.34], ["Si", -11.54, -0.74, -12.05], ["Si", -1.68, 3.7, -9.13], ["Si", -4.28, 3.66, -5.38], ["Si", -14.13, -0.81, -8.38], ["Si", -11.43, -0.9, -6.3], ["Si", -12.19, -2.34, -9.2], ["Si", -14.77, -2.26, -5.58], ["Si", -14.13, -0.77, -2.6], ["Si", -11.5, 5.16, -12.01], ["Si", -12.08, -2.34, -3.25], ["Si", -15.0, 1.06, -11.28], ["Si", -14.14, 2.28, -8.38], ["Si", -11.46, 2.22, -6.23], ["Si", -12.2, 0.74, -9.12], ["Si", -9.73, -5.17, -5.5], ["Si", -6.18, 2.27, -12.04], ["Si", -17.52, 6.69, -9.07], ["Si", -9.61, -2.35, -11.19], ["Si", -8.89, -0.86, -8.33], ["Si", -6.3, -0.85, -6.23], ["Si", -17.5, 3.48, -3.36], ["Ni", -15.78, 0.61, -1.86], ["Ni", -13.14, 2.23, -4.72], ["Ni", -10.56, 2.24, -4.05], ["Ni", -13.1, 0.67, -1.14], ["Ni", -15.8, 6.65, -7.58], ["Ni", -13.16, 2.16, 0.97], ["Ni", -10.56, 2.31, 1.79], ["Ni", -13.1, 6.76, -6.91], ["Ni", -15.77, 3.71, -7.56], ["Ni", -13.17, 5.29, -10.51], ["Ni", -10.55, 5.26, -9.82], ["Ni", -13.08, 3.72, -6.94], ["Ni", -15.78, 3.65, -1.85], ["Ni", -13.25, 5.22, -4.74], ["Ni", -10.53, 5.26, -4.07], ["Ni", -13.14, 3.72, -1.19], ["Ni", -5.19, 3.76, -13.46], ["Ni", -13.17, 5.16, 1.09], ["Ni", -10.65, 5.14, 1.86], ["Ni", -13.06, 9.72, -6.93], ["Ni", -5.29, 0.71, -7.62], ["Ni", -13.2, 8.11, -4.73], ["Ni", -10.51, 8.3, -4.07], ["Ni", -13.21, 6.57, -1.05], ["Ni", -10.44, 3.71, -13.39], ["Ni", -7.98, -0.99, -4.73], ["Ni", -5.39, -0.85, -4.0], ["Ni", -7.85, 3.63, -12.72], ["Ni", -10.47, 0.72, -7.63], ["Ni", -7.91, 2.25, -10.52], ["Ni", -5.27, 2.25, -9.84], ["Ni", -7.88, 0.71, -6.95], ["Ni", -10.44, 0.71, -1.83], ["Ni", -7.97, 2.33, -4.74], ["Ni", -5.3, 2.13, -4.05], ["Ni", -7.91, 0.79, -1.15], ["Ni", -10.51, 6.73, -7.63], ["Ni", -7.97, 2.35, 1.13], ["Ni", -5.35, 2.28, 1.76], ["Ni", -7.82, 6.75, -6.95], ["Ni", -10.52, 3.79, -7.63], ["Ni", -7.93, 5.22, -10.51], ["Ni", -5.31, 5.22, -9.86], ["Ni", -7.84, 3.73, -6.93], ["Ni", -10.46, 3.84, -1.86], ["Ni", -7.88, 5.16, -4.78], ["Ni", -5.28, 5.22, -4.07], ["Ni", -7.93, 3.73, -1.09], ["Ni", -10.53, 9.75, -7.65], ["Ni", -7.94, 5.21, 1.05], ["Ni", -15.76, -0.81, -4.15], ["Ni", -7.84, 9.78, -6.96], ["Ni", -10.45, 6.64, -1.92], ["Ni", -7.87, 8.44, -4.72], ["Ni", -15.87, 2.48, -9.79], ["Ni", -7.84, 6.65, -1.16], ["Ni", -10.65, 6.57, 4.1], ["Ni", -18.53, 1.97, -4.73], ["Ni", -15.77, 2.19, -4.07], ["Ni", -18.4, 0.68, -1.02], ["Ni", -10.52, 9.53, -1.73], ["Ni", -18.43, 5.19, -10.51], ["Ni", -15.89, 5.21, -9.72], ["Ni", -18.47, 3.59, -6.82], ["Ni", -5.33, 0.73, -1.86], ["Ni", -2.71, 2.08, -4.74], ["Ni", -0.12, 1.99, -4.06], ["Ni", -2.5, 0.71, -1.09], ["Ni", -5.22, 6.75, -7.65], ["Ni", -13.16, -3.68, -4.71], ["Ni", -10.31, -3.76, -3.8], ["Ni", -13.2, 0.85, -12.74], ["Ni", -5.17, 3.62, -7.62], ["Ni", -2.63, 5.28, -10.49], ["Ni", -10.48, -0.7, -15.55], ["Ni", -2.63, 3.64, -6.94], ["Ni", -5.24, 3.6, -1.88], ["Ni", -13.22, -0.67, -10.56], ["Ni", -10.56, -0.75, -9.84], ["Ni", -13.05, -2.34, -7.02], ["Ni", -15.8, 3.74, -13.53], ["Ni", -13.09, -0.88, -4.76], ["Ni", -10.5, -0.87, -4.06], ["Ni", -13.17, 3.71, -12.76], ["Ni", -15.74, 0.75, -7.68], ["Ni", -13.18, 2.22, -10.52], ["Ni", -10.55, 2.24, -9.81], ["Ni", -13.09, 0.72, -6.96], ["Ni", -10.45, 0.71, -13.37], ["Ni", -7.88, -3.75, -4.81], ["Ni", -15.74, 2.12, 1.76], ["Ni", -7.85, 0.86, -12.74], ["Ni", -10.48, -2.46, -7.69], ["Ni", -7.97, -0.78, -10.51], ["Ni", -15.86, 5.13, -4.03], ["Ni", -7.89, -2.42, -7.01]]}, "notes_on_the_results": {"doubts": ["In the relaxation up to 6 of a cell's atoms on sites moved by over 0.6 Å, so many of its defects may have changed their form, and the name says only how they began.", "A cell changed its shape by 10%, which a film's surroundings might not allow. So it may no longer have the named structure."]}, "run_times": ["relaxations with the learned potential PET-MAD, and not DFT, 4 runs (180 to 192 atoms): 35 to 100 s each on 4 vCPUs (AMD EPYC).", "PBEsol test for moments, in VASP, 4 runs (180 to 192 atoms): 892 to 1,895 s each on 32 vCPUs (AMD EPYC).", "PBEsol relaxation, in VASP, 7 runs (180 to 192 atoms): 1,086 to 3,993 s each on 32 vCPUs (AMD EPYC, Intel Xeon).", "r²SCAN single point with optical matrix elements, in VASP, 6 runs (180 to 192 atoms): 1,381 to 3,110 s each on 32 vCPUs (AMD EPYC, Intel Xeon).", "PBEsol single point with optical matrix elements, in VASP, 6 runs (180 to 192 atoms): 1,141 to 2,151 s each on 32 vCPUs (AMD EPYC).", "LDA single point with optical matrix elements, in VASP, 6 runs (180 to 192 atoms): 884 to 1,670 s each on 32 vCPUs (Intel Xeon)."]}